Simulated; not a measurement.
{"capacitor": "A film of tetragonal (P4mm) KNbO₃ (001), 16 cation planes thick, ending in NbO₂ below and KO above, at the polar bulk's lattice, between Rh-ended RhAl(001) electrodes", "model": "It's a periodic stack at 0 K, which starts as one domain with abrupt, coherent interfaces, though the search may move their outermost anions. One slab of the electrode joins the film's top to the next image's bottom, which shorts the capacitor. The cell's area is 15.8 Å², each plane has 1 of the film's cations, and the electrodes are strained onto it. All but three planes at each face of the film move sideways as one, so in its middle the octahedra can't tilt, nor the film polarise in its plane. Each electrode is centred on the fourfold axis of a simple perovskite's cell, and the stack is held to whatever symmetry it has.", "method": "Plane-wave PAW DFT in VASP 6.6.1 at 520 eV, with 9 irreducible k-points, Gaussian smearing of 0.15 eV and no spin. For each face the learned potential PET-MAD proposed structures, from the registries that keep a simple perovskite's fourfold axis, at one orientation of the electrode. The whole stack's atoms and its third cell vector were then relaxed in r²SCAN+rVV10, with PET-MAD proposing the steps. Every other method is a single point on that structure. A barrier is the distance from the Fermi level to the film's band edge, extrapolated to its outermost cations along the straight line of the electrostatic potential at its middle's atoms, whose slope is the field. In a polar (001) fluorite that line is fitted with a tail from each face, which falls to 31% a plane, so its field is the one that the middle would have without the faces' distortions. r²SCAN+rVV10's edges are those of a crystal that repeats the film's middle, on a Γ-centred mesh and without spin–orbit coupling. Each other method's edges are those, moved by its difference from r²SCAN+rVV10 in the bulk. r²SCAN+rVV10, PBEsol, LDA and RPBE, whose gaps are too small, are each self-consistent in the whole stack, as is TASK, whose gap is wider. The values with HSE06's edges keep r²SCAN+rVV10's potential and Fermi level in the stack. The polarisation is the Berry phase of the crystal that repeats the middle, and the displacement field adds the electrons' response to the film's field, by PBEsol's optical permittivity. A layer's offset is null where it lacks a fifth or more of the bulk's anions. A contact is a pair within 1.2 times the sum of its covalent radii, and isn't a bond where anions lie between two metals.", "known_errors": "These ideal interfaces miss our marks against measured ones, which are rough, oxidised and full of defects. Our 52 barriers with HSE06's edges are a mean of 0.6 eV (28%) off, counting three that we couldn't calculate as wholly wrong, and their changes between electrodes 0.47 eV (94%), with 71% of signs right. In GaN the Fermi level always came out too near the valence band, by up to 1.2 eV. In our own tests, HSE06 in the whole stack differed from its edges alone by a mean of 0.15 eV, and by up to 0.7 (25%). An electrode twice as thick moved two stacks' barriers by up to 0.07 eV (3%), and Quantum ESPRESSO matched VASP's PBEsol barriers to a mean of 0.01 eV (under 1%). The barriers' changes on switching also miss our mark. Eight are a mean of 0.7 eV (130%) from measured ones, which is worse than guessing no change. SrRuO₃'s screening length on BaTiO₃ is 2.1 and 3.4 times two measured ones. An electrode twice as thick moved two stacks' changes by 0.05 eV (14 and 10%). Faces of nearly the same energy can have very different barriers, and the search can miss a lower one. Between HfO₂, Hf₀.₅Zr₀.₅O₂ and ZrO₂ on one electrode, beyond the usual shift between those films, 30% of the barriers differed by over 0.25 eV (14% of their mean), and the worst by 2.5 eV, which can reverse the change on switching. So such a difference may come from the face that was found, and not from the film or electrode.", "numerical_checks": {"polarised_upwards": "The relaxation took 6 DFT points, and left a largest force of 0.025 eV/Å. A single point with spin ended with no moment over 0.05 µB. A finer k-mesh moves PBEsol's barriers by up to 0.154 eV (9.9% of its gap), and the voltage across the film from -0.159 to -0.046 V (by 71%).", "polarised_downwards": "The relaxation took 9 DFT points, and left a largest force of 0.023 eV/Å. A single point with spin ended with no moment over 0.05 µB. A finer k-mesh moves PBEsol's barriers by up to 0.147 eV (9.5% of its gap), and the voltage across the film from -0.150 to -0.028 V (by 81%)."}, "doubts": ["The electrode is strained by up to 5.6%.", "Some of these results are doubtful; see the notes after them."], "the_film's_bulk": {"lattice": "stress-free", "atoms_in_its_cell": 5, "that_cell's_r²SCAN+rVV10_edges_A": [3.97, 3.97, 4.063], "angles_deg": [90.0, 90.0, 90.0], "gaps_eV": {"r²SCAN+rVV10": 1.98, "PBEsol": 1.55, "LDA": 1.53, "RPBE": 1.64, "TASK": 2.44, "HSE06": 2.91}, "the_polar_phase's_r²SCAN+rVV10_polarisation_across_the_film_uC_per_cm2": 37.8, "its_PBEsol_optical_permittivity": 5.02}, "the_electrodes": {"crystal": "CsCl-type RhAl", "face": "Rh-ended RhAl(001)", "r²SCAN+rVV10_bulk_a_b_c_A": [2.975, 2.975, 2.975], "principal_strains_to_fit_the_film_percent": [-5.6, -5.6], "atomic_planes": 7, "atoms_in_its_first_plane": {"Rh": 2}}, "polarised_upwards": {"outcome": "It stays polar, with 95% of the bulk's polarisation across its middle.", "between_the_outermost_cation_planes_A": 30.09, "r²SCAN+rVV10_in_the_middle": {"upward_polarisation_of_its_structure_at_no_field_uC_per_cm2": 35.9, "upward_displacement_field_uC_per_cm2": 35.5, "strain_across_the_film_percent": -0.1}, "r²SCAN+rVV10_cation_planes_from_the_bottom": {"height_A": [0.0, 2.0, 4.07, 6.04, 8.13, 10.09, 12.19, 14.15, 16.25, 18.21, 20.3, 22.27, 24.36, 26.3, 28.42, 30.09], "cations'_offset_above_their_layer's_anions_A": [0.08, 0.12, 0.15, 0.1, 0.15, 0.1, 0.15, 0.1, 0.15, 0.1, 0.15, 0.1, 0.15, 0.08, 0.16, -0.2], "that_offset_in_the_bulk_A": [0.16, 0.11, 0.16, 0.11, 0.16, 0.11, 0.16, 0.11, 0.16, 0.11, 0.16, 0.11, 0.16, 0.11, 0.16, 0.11], "states_at_the_Fermi_level_per_eV_and_cation": [0.26, 0.0055, 0.021, 0.00038, 0.0035, 7.6e-05, 0.0044, 0.00011, 0.0088, 0.0002, 0.015, 0.00036, 0.03, 0.0019, 0.26, 0.073], "cations'_mean_Bader_charge_e": [2.61, 0.84, 2.84, 0.83, 2.85, 0.83, 2.85, 0.83, 2.85, 0.83, 2.85, 0.83, 2.85, 0.83, 2.8, 0.78]}, "r²SCAN+rVV10_interfaces": {"bottom": {"outermost_cations_to_the_electrode's_first_plane_A": 2.19, "that_plane's_buckling_A": 0.0, "outermost_non-metals'_heights_beyond_those_cations_A": {"O": [0.07, 0.08]}, "contacts_from_the_film_to_the_electrode": [{"pair": "O–Rh", "per_nm2": 12.7, "shortest_and_mean_A": [2.11, 2.11]}, {"pair": "Nb–Rh", "per_nm2": 25.4, "shortest_and_mean_A": [2.95, 2.95]}], "Bader_charge_of_the_electrode's_nearer_half_e_per_nm2": 0.55, "outermost_non-metals'_mean_Bader_charges_e": {"O": -1.17}, "search": "Of 4 structures relaxed on PET-MAD, no other was distinct and low enough to try in DFT."}, "top": {"outermost_cations_to_the_electrode's_first_plane_A": 2.5, "that_plane's_buckling_A": 0.2, "outermost_non-metals'_heights_beyond_those_cations_A": {"O": [0.2]}, "contacts_from_the_film_to_the_electrode": [{"pair": "O–Rh", "per_nm2": 6.3, "shortest_and_mean_A": [2.21, 2.21]}, {"pair": "K–Rh", "per_nm2": 31.7, "shortest_and_mean_A": [2.6, 3.48]}], "Bader_charge_of_the_electrode's_nearer_half_e_per_nm2": 0.49, "outermost_non-metals'_mean_Bader_charges_e": {"O": -1.13}, "search": "Of 4 structures relaxed on PET-MAD, no other was distinct and low enough to try in DFT."}}, "r²SCAN+rVV10_structure": {"formula": "Nb8O24K8Rh8Al6", "cell_A": [[3.97, 0.0, 0.0], [0.0, 3.97, 0.0], [0.0, 1.985, 43.932]], "atoms_x_y_z_A": "Rh 1.98 0.00 -5.22; Rh 0.00 1.98 -5.21; Al 1.98 1.98 -3.64; Al 0.00 0.00 -3.61; Rh 0.00 1.98 -2.19; Rh 1.98 0.00 -2.19; O 1.98 0.00 -0.08; O 0.00 1.98 -0.07; Nb 1.98 1.98 0.00; O 1.98 1.98 1.88; K 0.00 0.00 2.00; O 1.98 0.00 3.92; O 0.00 1.98 3.92; Nb 1.98 1.98 4.07; O 1.98 1.98 5.94; K 0.00 0.00 6.04; O 1.98 0.00 7.98; O 0.00 1.98 7.98; Nb 1.98 1.98 8.13; O 1.98 1.98 10.00; K 0.00 0.00 10.09; O 1.98 0.00 12.04; O 0.00 1.98 12.04; Nb 1.98 1.98 12.19; O 1.98 1.98 14.06; K 0.00 0.00 14.15; O 1.98 0.00 16.10; O 0.00 1.98 16.10; Nb 1.98 1.98 16.25; O 1.98 1.98 18.11; K 0.00 0.00 18.21; O 1.98 0.00 20.15; O 0.00 1.98 20.15; Nb 1.98 1.98 20.30; O 1.98 1.98 22.17; K 0.00 0.00 22.27; O 1.98 0.00 24.21; O 0.00 1.98 24.21; Nb 1.98 1.98 24.36; O 1.98 1.98 26.22; K 0.00 0.00 26.30; O 1.98 0.00 28.26; O 0.00 1.98 28.26; Nb 1.98 1.98 28.42; K 0.00 0.00 30.09; O 1.98 1.98 30.29; Rh 1.98 1.98 32.50; Rh 0.00 0.00 32.70; Al 1.98 0.00 34.03; Al 0.00 1.98 34.03; Rh 1.98 1.98 35.61; Rh 0.00 0.00 35.65; Al 1.98 0.00 37.17; Al 0.00 1.98 37.17"}}, "polarised_downwards": {"outcome": "Its polarisation reversed.", "between_the_outermost_cation_planes_A": 30.07, "r²SCAN+rVV10_in_the_middle": {"upward_polarisation_of_its_structure_at_no_field_uC_per_cm2": 35.4, "upward_displacement_field_uC_per_cm2": 35.1, "strain_across_the_film_percent": -0.2}, "r²SCAN+rVV10_cation_planes_from_the_bottom": {"height_A": [0.0, 2.0, 4.06, 6.03, 8.12, 10.08, 12.17, 14.13, 16.22, 18.18, 20.27, 22.23, 24.33, 26.27, 28.39, 30.07], "cations'_offset_above_their_layer's_anions_A": [0.07, 0.12, 0.15, 0.1, 0.15, 0.1, 0.15, 0.09, 0.15, 0.09, 0.15, 0.09, 0.15, 0.08, 0.16, -0.2], "that_offset_in_the_bulk_A": [-0.16, -0.11, -0.16, -0.11, -0.16, -0.11, -0.16, -0.11, -0.16, -0.11, -0.16, -0.11, -0.16, -0.11, -0.16, -0.11], "states_at_the_Fermi_level_per_eV_and_cation": [0.25, 0.0055, 0.02, 0.00037, 0.0025, 4.6e-05, 0.0018, 4.6e-05, 0.0035, 8.9e-05, 0.0071, 0.0002, 0.018, 0.0016, 0.24, 0.072], "cations'_mean_Bader_charge_e": [2.61, 0.84, 2.84, 0.83, 2.85, 0.83, 2.85, 0.83, 2.85, 0.83, 2.85, 0.83, 2.85, 0.83, 2.8, 0.78]}, "r²SCAN+rVV10_interfaces": {"bottom": {"outermost_cations_to_the_electrode's_first_plane_A": 2.18, "that_plane's_buckling_A": 0.0, "outermost_non-metals'_heights_beyond_those_cations_A": {"O": [0.07, 0.07]}, "contacts_from_the_film_to_the_electrode": [{"pair": "O–Rh", "per_nm2": 12.7, "shortest_and_mean_A": [2.11, 2.11]}, {"pair": "Nb–Rh", "per_nm2": 25.4, "shortest_and_mean_A": [2.95, 2.95]}], "Bader_charge_of_the_electrode's_nearer_half_e_per_nm2": 0.53, "outermost_non-metals'_mean_Bader_charges_e": {"O": -1.17}, "search": "Of 4 structures relaxed on PET-MAD, no other was distinct and low enough to try in DFT."}, "top": {"outermost_cations_to_the_electrode's_first_plane_A": 2.51, "that_plane's_buckling_A": 0.2, "outermost_non-metals'_heights_beyond_those_cations_A": {"O": [0.2]}, "contacts_from_the_film_to_the_electrode": [{"pair": "O–Rh", "per_nm2": 6.3, "shortest_and_mean_A": [2.21, 2.21]}, {"pair": "K–Rh", "per_nm2": 31.7, "shortest_and_mean_A": [2.61, 3.48]}], "Bader_charge_of_the_electrode's_nearer_half_e_per_nm2": 0.46, "outermost_non-metals'_mean_Bader_charges_e": {"O": -1.13}, "search": "Of 4 structures relaxed on PET-MAD, no other was distinct and low enough to try in DFT."}}, "r²SCAN+rVV10_structure": {"formula": "K8O24Nb8Rh8Al6", "cell_A": [[3.97, 0.0, 0.0], [0.0, 3.97, 0.0], [0.0, 1.985, 43.918]]}}, "notes_on_the_results": {"doubts": ["With the film polarised upwards, a finer k-mesh moves PBEsol's barriers by up to 0.154 eV (9.9% of its gap), and the voltage across the film from -0.159 to -0.046 V (by 71%).", "With the film polarised upwards, in r²SCAN+rVV10 a band edge at a face is past the Fermi level, so carriers have spilled into the film. ", "With the film polarised downwards, it didn't keep its starting state throughout. Its polarisation reversed.", "With the film polarised downwards, a finer k-mesh moves PBEsol's barriers by up to 0.147 eV (9.5% of its gap), and the voltage across the film from -0.150 to -0.028 V (by 81%).", "With the film polarised downwards, in r²SCAN+rVV10 a band edge at a face is past the Fermi level, so carriers have spilled into the film. "]}, "run_times": ["r²SCAN+rVV10 relaxation of the film's bulk crystal in VASP (5 atoms): 540 s on 32 vCPUs (AMD EPYC).", "r²SCAN+rVV10, PBEsol, LDA, RPBE, TASK band edges of the film's bulk crystal in VASP (5 atoms): 44 s on 32 vCPUs (AMD EPYC).", "HSE06 band edges of the film's bulk crystal in VASP (5 atoms): 736 s on 32 vCPUs (AMD EPYC).", "r²SCAN+rVV10 Berry phases and PBEsol optical permittivity of the film's bulk crystal in VASP (5 atoms): 486 s on 32 vCPUs (AMD EPYC).", "r²SCAN+rVV10 relaxation of an electrode's bulk crystal in VASP (2 atoms): 98 s on 16 vCPUs (AMD EPYC).", "search for an interface's structure with the learned potential PET-MAD, 4 runs (31 to 32 atoms): 31 to 37 s each on 8 vCPUs (AMD EPYC).", "first relaxation of a capacitor with the learned potential PET-MAD, 2 runs (54 atoms): 16 to 19 s each on 8 vCPUs (AMD EPYC).", "r²SCAN+rVV10 relaxation of a capacitor in VASP, with steps from PET-MAD, 2 runs (54 atoms): 1,737 to 2,639 s each on 32 vCPUs (AMD EPYC, Intel Xeon).", "r²SCAN+rVV10 single point of a capacitor in VASP, with Bader charges by critic2, 2 runs (54 atoms): 461 to 485 s each on 32 vCPUs (AMD EPYC).", "PBEsol, LDA, RPBE single points of a capacitor in VASP, 2 runs (54 atoms): 411 to 513 s each on 32 vCPUs (AMD EPYC, Intel Xeon).", "PBEsol single point of a capacitor in VASP, 2 runs (54 atoms): 404 to 500 s each on 32 vCPUs (AMD EPYC).", "r²SCAN+rVV10 single point of a capacitor with spin in VASP, 2 runs (54 atoms): 1,010 to 1,375 s each on 32 vCPUs (AMD EPYC, Intel Xeon).", "TASK single point of a capacitor in VASP, 2 runs (54 atoms): 417 to 490 s each on 32 vCPUs (AMD EPYC).", "r²SCAN+rVV10 band edges and Berry phase of a crystal that repeats the film's middle in VASP, 2 runs (5 atoms): 78 to 121 s each on 32 vCPUs (AMD EPYC)."]}